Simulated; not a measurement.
{"material": "AlN, as a (0001) film at +3% biaxial strain", "series": ["AlN, in a cell of 48 formula units, as a film: the strain changes", "Wurtzites, in a cell of 48 formula units, as a film at +3% strain: the host changes"], "method": "Plane-wave PAW DFT in our DFT code, with static nuclei, in a neutral periodic cell of 48 formula units, Al48N48. Structures were searched with the learned potential PET-MAD, which also proposed the steps, and relaxed on r²SCAN+rVV10's forces at the k-point (¼, ¼, ¼). Values in r²SCAN, PBEsol and LDA are each relaxed again in that functional, on its own lattice, and HSE06's are single points on the r²SCAN+rVV10 structures. Energies, gaps and charges are taken on four k-points that include Γ, after a search for lower electronic states, which also tries spin in the main method, and in the others if the gap is narrow. A gap is between the last filled and the first empty level there, a defect's included. The smooth cutoff is centred at 570 eV, or 510 eV in HSE06. The film is a bulk cell with no surfaces, whose plane is held at this strain from the same composition's stress-free wurtzite phase (positive is tensile). Its height is free. The RPA (with screening to 400 eV) and G₀W₀ are single points on r²SCAN's orbitals, with the r²SCAN+rVV10 structures folded back to their small cells (8×8×5 k-points for 4 atoms). Coordinations are Hoppe's effective ones, with their weighted bond lengths. The layered structure is the wurtzite's own cell, relaxed with each column's mean buckling held at zero, so it needn't be a minimum. Two cells' levels are lined up by the mean electrostatic potential at their N atoms. There is no vibrational, surface or interface energy.", "known_errors": ["The checks against measurements give mean differences, for r²SCAN+rVV10 unless another method is named. Our marks were set beforehand. A value's is in brackets, and changes between compositions or stresses have to be within 50% of their size, with 80% going the right way.", "The lattice constant a, against AlScN and GaScN films: 0.8% off on 13 values (mark 1%); the changes are 31% off; 9 of 9 go the right way. This met our marks.", "The ratio c/a, against AlScN, AlBN, GaScN and ZnMgO films: 0.9% off on 20 values (mark 1.5%); the changes are 33% off; 12 of 12 go the right way. This met our marks.", "The HSE06 gap, against AlScN, AlBN, AlYN and ZnMgO films: 12% off on 13 values (mark 10%); the changes are 39% off; 7 of 8 go the right way. This missed our marks.", "The dopant's share past which rock salt is lower than wurtzite, against where it first appears in films: 33% off on 4 values (mark 25%). This missed our marks. It's 49% against 35 to 40% in AlScN, 37% against 58% in ZnMgO, and 19% against 30% in AlCrN.", "Other dopants weren't checked, nor the effects of vacancies or strain.", "VASP's r²SCAN+rVV10 differs by 1% on 7 energies (of 339 meV per formula unit on average).", "In undoped crystals, on 33 energies (of 350 meV per formula unit on average), the differences from the RPA are 3% for r²SCAN+rVV10, 5% for r²SCAN, 9% for PBEsol, 6% for LDA and 4% for HSE06.", "A doped cell's stress-free phases are searched twice, the second time harder. So a lower form may remain.", "Another quasi-random arrangement of the dopants changed 36 energies between phases by 5% on average, and 27 meV per formula unit at most."], "energy_over_the_wurtzite_phase_meV_per_formula_unit": {"layered hexagonal (held flat)": {"r²SCAN+rVV10": 212.6, "r²SCAN": 221.2, "PBEsol": 183.5, "LDA": 182.8, "HSE06": 211.9, "RPA@r²SCAN": 219.0, "methods_agree_on_the_sign": "yes"}}, "lowest_of_these": {"r²SCAN+rVV10": "wurtzite", "r²SCAN": "wurtzite", "PBEsol": "wurtzite", "LDA": "wurtzite", "HSE06": "wurtzite", "RPA@r²SCAN": "wurtzite"}, "changes": {"from": "AlN, as a (0001) film at 0% biaxial strain", "the layered hexagonal (held flat) phase's energy over the wurtzite phase's, in meV per formula unit": {"r²SCAN+rVV10": -222.3, "r²SCAN": -219.1, "PBEsol": -213.5, "LDA": -222.5, "HSE06": -219.2, "RPA@r²SCAN": -216.8, "methods_agree_on_the_sign": "yes"}, "the wurtzite phase's gap, in eV": {"r²SCAN+rVV10": -0.63, "r²SCAN": -0.63, "PBEsol": -0.6, "LDA": -0.62, "HSE06": -0.64, "G₀W₀@r²SCAN": -0.69, "methods_agree_on_the_sign": "yes"}, "the wurtzite phase's last filled and first empty levels, in eV": {"HSE06": [0.36, -0.28]}}, "phases": {"wurtzite": {"search": "PET-MAD relaxed 1 start, of which 1 kept this phase, and r²SCAN+rVV10 refined 1.", "r²SCAN+rVV10": {"a_A": 3.197, "c_A": 4.882, "c_over_a": 1.527, "mean_u": 0.3902, "least_and_most_buckling_of_a_column_A": [0.54, 0.54], "volume_per_cation_site_A3": 21.6, "by_element": {"Al": {"coordination": 4.0, "bond_A": 1.918, "bader_charge_e": 2.5}, "N": {"coordination": 4.0, "bond_A": 1.918, "bader_charge_e": -2.5}}, "mean_stress_in_the_plane_GPa": 12.9}, "r²SCAN": {"a_A": 3.2, "c_A": 4.888}, "PBEsol": {"a_A": 3.206, "c_A": 4.883}, "LDA": {"a_A": 3.181, "c_A": 4.844}, "gap_eV": {"r²SCAN+rVV10": 4.26, "r²SCAN": 4.27, "PBEsol": 3.51, "LDA": 3.8, "HSE06": 4.99, "G₀W₀@r²SCAN": 5.73}}, "layered hexagonal (held flat)": {"r²SCAN+rVV10": {"a_A": 3.197, "c_A": 4.248, "c_over_a": 1.329, "mean_u": 0.5, "least_and_most_buckling_of_a_column_A": [0.0, 0.0], "volume_per_cation_site_A3": 18.8, "by_element": {"Al": {"coordination": 4.2, "bond_A": 1.895, "bader_charge_e": 2.53}, "N": {"coordination": 4.2, "bond_A": 1.895, "bader_charge_e": -2.53}}, "mean_stress_in_the_plane_GPa": -15.0}, "r²SCAN": {"a_A": 3.2, "c_A": 4.257}, "PBEsol": {"a_A": 3.206, "c_A": 4.257}, "LDA": {"a_A": 3.181, "c_A": 4.213}, "gap_eV": {"r²SCAN+rVV10": 4.16, "r²SCAN": 4.17, "PBEsol": 3.45, "LDA": 3.76, "HSE06": 4.88}, "last_filled_and_first_empty_levels'_shifts_from_the_wurtzite_phase_eV": {"HSE06": [1.05, 0.95]}}}, "r²SCAN+rVV10_structure_of_the_wurtzite_phase": {"cell_A": [[9.591, 0.0, 0.0], [0.0, 11.074, 0.0], [0.0, 0.0, 9.764]], "fractional_positions": {"Al": "0.0000 0.0000 0.0000; 0.1667 0.2500 0.0000; 0.0000 0.1667 0.2500; 0.1667 0.4167 0.2500; 0.0000 0.0000 0.5000; 0.1667 0.2500 0.5000; 0.0000 0.1667 0.7500; 0.1667 0.4167 0.7500; 0.0000 0.5000 0.0000; 0.1667 0.7500 0.0000; 0.0000 0.6667 0.2500; 0.1667 0.9167 0.2500; 0.0000 0.5000 0.5000; 0.1667 0.7500 0.5000; 0.0000 0.6667 0.7500; 0.1667 0.9167 0.7500; 0.3333 0.0000 0.0000; 0.5000 0.2500 0.0000; 0.3333 0.1667 0.2500; 0.5000 0.4167 0.2500; 0.3333 0.0000 0.5000; 0.5000 0.2500 0.5000; 0.3333 0.1667 0.7500; 0.5000 0.4167 0.7500; 0.3333 0.5000 0.0000; 0.5000 0.7500 0.0000; 0.3333 0.6667 0.2500; 0.5000 0.9167 0.2500; 0.3333 0.5000 0.5000; 0.5000 0.7500 0.5000; 0.3333 0.6667 0.7500; 0.5000 0.9167 0.7500; 0.6667 0.0000 0.0000; 0.8333 0.2500 0.0000; 0.6667 0.1667 0.2500; 0.8333 0.4167 0.2500; 0.6667 0.0000 0.5000; 0.8333 0.2500 0.5000; 0.6667 0.1667 0.7500; 0.8333 0.4167 0.7500; 0.6667 0.5000 0.0000; 0.8333 0.7500 0.0000; 0.6667 0.6667 0.2500; 0.8333 0.9167 0.2500; 0.6667 0.5000 0.5000; 0.8333 0.7500 0.5000; 0.6667 0.6667 0.7500; 0.8333 0.9167 0.7500", "N": "0.0000 0.0000 0.1951; 0.1667 0.2500 0.1951; 0.0000 0.1667 0.4451; 0.1667 0.4167 0.4451; 0.0000 0.0000 0.6951; 0.1667 0.2500 0.6951; 0.0000 0.1667 0.9451; 0.1667 0.4167 0.9451; 0.0000 0.5000 0.1951; 0.1667 0.7500 0.1951; 0.0000 0.6667 0.4451; 0.1667 0.9167 0.4451; 0.0000 0.5000 0.6951; 0.1667 0.7500 0.6951; 0.0000 0.6667 0.9451; 0.1667 0.9167 0.9451; 0.3333 0.0000 0.1951; 0.5000 0.2500 0.1951; 0.3333 0.1667 0.4451; 0.5000 0.4167 0.4451; 0.3333 0.0000 0.6951; 0.5000 0.2500 0.6951; 0.3333 0.1667 0.9451; 0.5000 0.4167 0.9451; 0.3333 0.5000 0.1951; 0.5000 0.7500 0.1951; 0.3333 0.6667 0.4451; 0.5000 0.9167 0.4451; 0.3333 0.5000 0.6951; 0.5000 0.7500 0.6951; 0.3333 0.6667 0.9451; 0.5000 0.9167 0.9451; 0.6667 0.0000 0.1951; 0.8333 0.2500 0.1951; 0.6667 0.1667 0.4451; 0.8333 0.4166 0.4451; 0.6667 0.0000 0.6951; 0.8333 0.2500 0.6951; 0.6667 0.1667 0.9451; 0.8333 0.4167 0.9451; 0.6667 0.5000 0.1951; 0.8333 0.7500 0.1951; 0.6667 0.6667 0.4451; 0.8333 0.9167 0.4451; 0.6667 0.5000 0.6951; 0.8333 0.7500 0.6951; 0.6667 0.6667 0.9451; 0.8333 0.9166 0.9451"}}, "run_times": ["one phase's search with PET-MAD, and its r²SCAN+rVV10 relaxations in our DFT code (96 atoms): 56 s on 4 vCPUs (AMD EPYC).", "one phase's r²SCAN+rVV10 relaxations in our DFT code as a clamped film, with starts and steps from PET-MAD (96 atoms): 54 s on 4 vCPUs (AMD EPYC).", "one route's r²SCAN+rVV10 relaxations and elastic bands in our DFT code, with starts and steps from PET-MAD (96 atoms): 538 s on 4 vCPUs (AMD EPYC).", "r²SCAN+rVV10 single points in our DFT code, with a search for lower electronic states and Bader charges (96 atoms): 148 s on 8 vCPUs (AMD EPYC).", "the phases, bands and saddle relaxed again in r²SCAN, in our DFT code, with steps from PET-MAD (96 atoms): 327 s on 4 vCPUs (AMD EPYC).", "r²SCAN single points in our DFT code, with a search for lower electronic states (96 atoms): 34 s on 8 vCPUs (AMD EPYC).", "the phases, bands and saddle relaxed again in PBEsol, in our DFT code, with steps from PET-MAD (96 atoms): 250 s on 4 vCPUs (AMD EPYC).", "PBEsol single points in our DFT code, with a search for lower electronic states (96 atoms): 23 s on 8 vCPUs (AMD EPYC).", "the phases, bands and saddle relaxed again in LDA, in our DFT code, with steps from PET-MAD (96 atoms): 287 s on 4 vCPUs (AMD EPYC).", "LDA single points in our DFT code, with a search for lower electronic states (96 atoms): 26 s on 8 vCPUs (AMD EPYC).", "HSE06 single points in our DFT code, with a search for lower electronic states (96 atoms): 24 s on one H200.", "single point with r²SCAN, then the RPA, in our DFT code (4 atoms): 12 s on one H100.", "single point with r²SCAN, then the RPA, in our DFT code, 2 runs (4 atoms): 11 to 14 s each on one H200.", "single point with r²SCAN, then GW, in our DFT code (4 atoms): 9 s on one H200."]}